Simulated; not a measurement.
{"formula": "NaCl·2H2O", "space_group": "P2_1/c", "property": "effective masses", "method": {"name": "r²SCAN+rVV10 without spin–orbit coupling or phonons, as the bare bands' conductivity masses, averaged over each edge's carriers at 300 K", "program": "The DFT code and BoltzTraP2 26.3.1", "known_error": "We have no test on bands as narrow as its holes', whose masses depend strongly on the functional, and whose real carriers often hop as small polarons, while in our tests the electrons' masses of 12 semiconductors were 8% off HSE06's."}, "notes": ["The layers lie in the bc plane.", "A carrier's mass is the harmonic mean over directions.", "The distance to the next band is the least at one k-point, among the states within 0.1 eV of the edge.", "Coordinates of k are in the reciprocal axes of the conventional cell.", "The remaining notes are on the crystal's structure and ground state.", "The gap in r²SCAN+rVV10 is typically 20 to 30% too narrow, by our tests."], "values": {"electron_mass_mₑ": 0.48, "electron_masses_by_direction_mₑ": {"along b": 0.47, "at 13° from the normal to the ab plane": 0.48, "at 13° from a": 0.5}, "electron_mass_within_layers_mₑ": 0.48, "electron_density_of_states_mass_mₑ": 0.48, "effective_density_of_conduction_states_at_300_K_per_cm3": 8.3e+18, "conduction_bottom_at": "Γ", "distance_to_the_next_conduction_band_eV": 1.51, "hole_mass_mₑ": 18, "hole_masses_by_direction_mₑ": {"along [101]": 14, "along b": 15, "at 2° from [10−1]": 31}, "hole_mass_within_layers_mₑ": 18, "hole_density_of_states_mass_mₑ": 17, "effective_density_of_valence_states_at_300_K_per_cm3": 1.8e+21, "valence_top_at": "near k = (0.32, 0, −0.2)", "distance_to_the_next_valence_band_eV": 0.0}, "structure": {"cell": {"a": 6.281, "b": 10.021, "c": 6.423, "beta": 115.24}, "sites": [["Na", "4e", 0.0183, 0.1692, 0.4535], ["O", "4e", 0.2156, 0.6785, 0.8296], ["O", "4e", 0.2319, 0.0101, 0.7345], ["H", "4e", 0.2248, 0.5874, 0.7798], ["H", "4e", 0.2527, 0.0418, 0.8856], ["H", "4e", 0.3744, 0.6955, 0.9451], ["H", "4e", 0.386, 0.5212, 0.2536], ["Cl", "4e", 0.2904, 0.122, 0.2159]], "relaxed_in": "r²SCAN+rVV10", "starting_structure": "a measured one from the Crystallography Open Database"}, "ground_state": {"method": "r²SCAN+rVV10", "program": "dft", "energy_above_hull_meV_per_atom": 6, "magnetic_order": "none"}, "run_times": {"this_property": ["r²SCAN+rVV10 single point with band energies, 7 runs (32 atoms, 32 k-points): from 5 s (bands at 1 k-point) to 32 s (bands at 320 k-points) on 16 vCPUs (AMD EPYC), summing to 1.7 min.", "BoltzTraP2, band interpolation and Boltzmann transport (32 atoms, 13 bands, 437 irreducible k-points): 28 s on 4 vCPUs (AMD EPYC).", "Together these used 30 vCPU-minutes."]}}